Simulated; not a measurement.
{"material": "amorphous SiO₂/largely crystalline HfO₂ with an oxide layer of 75% Cs and 25% Pb", "family": "dipole layers between amorphous silica and largely crystalline hafnia", "design": {"dopant": "Cs", "codopant": "Pb", "share": 25}, "added_cations_1e14_per_cm2": {"Cs": 5.44, "Pb": 1.81}, "method": "Learned potentials made this structure. NEP89 quenched the two films, and PET-MAD relaxed them, and then, with every mass set to 25 u, melted the middle of the stack at 5000 K, held it at 3200 K for 4.5 ps, cooled it to 1400 K in 9 ps and then to 100 K, and relaxed it. r²SCAN at 500 eV (PAW, Γ point, dipole correction) then relaxed it for up to 12 steps, towards 0.12 eV/Å. Atoms tagged 0 stayed where the potentials put them, and those tagged 2 moved as one body. The undoped stacks' and crystalline oxides' values were calculated beforehand in the DFT code, with the same PAW files. A threshold shift is the vacuum step of a blank, which is the same stack with a layer of HfO₂, less this stack's.", "check_against_measurements": "This method missed its check: for six elements, differences between mean shifts were 0.32 V off, where 0.25 was allowed and predicting no change gives 0.44. That supports a large change's direction, and not its size. The other quantities are unchecked. No measured shift was compared for Cs. No measured shift was compared for Pb.", "limits": "There is no silicon channel, gate metal or fixed charge, and the layer was put at the interface by hand. The potentials have no explicit long-range electrostatics. PET-MAD's energies favour large dipoles more than r²SCAN's do, so it probably exaggerates differences between layers. The slab's free faces can set its gap. The melt's height is fixed by an assumed volume for each oxide, which the added thickness mostly repeats.", "note": "This is one small glass. Its step scatters from glass to glass by 0.6 to 1.2 V, depending on the layer, so only the mean of many is a prediction. A state's shares are as the DFT code divides it among the atoms, and another division would give other shares.", "zero_of_the_shifts": "The blank only adds HfO₂ to HfO₂, which should shift nothing, yet its vacuum step lies 0.26 ± 0.05 V from that of the stack with no layer, for an unknown cause. So the zero of these shifts is unsure by about that much, and those from the blank were mostly more negative than the measured ones.", "threshold_shift_of_all_cells_V": {"mean": -2.036, "standard_error": 0.105, "cells": 127, "mean_from_the_stack_with_no_layer": -1.767}, "r2SCAN": {"vacuum_step_hafnia_less_silica_eV": 2.643, "slab_gap_eV": 1.681, "highest_filled_state_shares": {"Si": 0.0, "O": 0.96, "Hf": 0.04, "Pb": 0.0, "Cs": 0.0}, "lowest_empty_state_shares": {"Si": 0.33, "O": 0.66, "Hf": 0.0, "Pb": 0.0, "Cs": 0.01}, "threshold_shift_V": -4.17, "largest_force_left_eV_per_angstrom": 0.327, "dopants": {"Cs": {"effective_coordination_number": 5.5, "oxygen_bond_angstrom": 3.087, "share_of_its_oxygens_on_Si": 0.62, "share_of_its_oxygens_on_Hf": 0.38}, "Pb": {"effective_coordination_number": 3.66, "oxygen_bond_angstrom": 2.378, "share_of_its_oxygens_on_Si": 0.25, "share_of_its_oxygens_on_Hf": 0.75}}, "Si_O_Si_bridges": 46, "oxygens_on_one_Si": 4, "O_O_bonds": 0}, "structure_from_the_learned_potentials": {"cell_angstrom": [10.5, 10.5, 30.0], "elements": "Si O O O O O O O O O Si O Si O O Si Si Si O O O O Si O O O O O Si O O Si O O O Si Si O O O O O O O O Si O Si O O Si Si Si O Si Si Si Si O O Si O O Si O O O Si O O Si O O O Hf Hf Hf O O Hf Hf O O O O Hf O O O Hf O O Hf O O O Hf O O Hf Hf Hf O Hf O O O O Hf O Hf O O O Hf Hf O O O O Hf O Hf O Hf O O O O Hf O O O O O O O Hf O O O O Hf Hf O O Pb Cs Cs Cs Pb O O Cs Cs O Cs", "tags": "1011111110001011000010010010010011111100010010001011111110001100110001112112111111112222111212121212212112212222211121222121221212221121112112221111111111111", "positions_angstrom": [[6.064, 6.628, 13.514], [1.604, 3.578, 8.472], [9.222, 1.351, 9.621], [3.474, 1.721, 9.474], [7.194, 6.244, 12.221], [7.861, 9.739, 9.661], [7.275, 0.709, 11.849], [7.193, 3.106, 12.892], [5.27, 10.409, 10.502], [5.848, 6.997, 8.834], [1.526, 3.075, 6.938], [8.261, 9.441, 5.207], [8.026, 1.663, 12.962], [1.726, 1.472, 6.873], [9.556, 7.651, 11.78], [0.455, 8.456, 11.383], [8.939, 3.014, 5.854], [4.393, 4.19, 6.88], [9.164, 0.213, 7.33], [5.529, 4.785, 5.822], [4.876, 4.013, 11.916], [5.599, 0.946, 6.036], [9.341, 0.075, 5.713], [0.061, 10.072, 11.401], [7.541, 5.536, 7.392], [2.897, 3.779, 6.275], [5.791, 5.076, 14.043], [0.413, 10.182, 5.451], [8.28, 0.438, 8.651], [1.76, 8.03, 12.287], [4.138, 5.215, 8.113], [7.196, 8.347, 5.84], [1.078, 1.818, 10.518], [6.957, 8.58, 11.586], [2.791, 9.756, 9.959], [10.191, 1.109, 10.935], [2.061, 8.671, 8.983], [2.686, 5.574, 12.693], [1.435, 9.415, 7.691], [3.192, 10.084, 5.803], [8.231, 4.339, 5.15], [9.493, 1.951, 12.143], [5.116, 2.912, 7.576], [6.744, 0.899, 8.366], [8.178, 6.794, 9.76], [7.1, 5.345, 5.832], [7.702, 2.66, 6.877], [7.386, 6.855, 8.335], [3.176, 7.581, 8.544], [7.171, 6.848, 5.152], [2.189, 2.715, 9.764], [4.306, 6.525, 9.008], [5.657, 3.611, 13.338], [6.765, 7.479, 14.607], [4.039, 0.176, 9.489], [7.985, 7.348, 11.326], [6.801, 10.018, 10.897], [1.708, 10.411, 6.434], [7.702, 8.119, 7.369], [9.097, 1.572, 5.062], [3.576, 4.883, 11.521], [2.542, 3.872, 10.811], [4.488, 10.1, 8.032], [6.295, 1.896, 7.174], [0.838, 8.051, 9.845], [4.855, 2.492, 14.092], [5.653, 8.899, 5.857], [4.717, 10.113, 6.423], [10.487, 3.394, 6.364], [4.566, 7.265, 12.991], [2.921, 7.129, 13.241], [4.045, 6.07, 10.522], [4.771, 5.999, 24.938], [1.147, 5.967, 21.312], [5.611, 2.5, 19.404], [6.21, 9.502, 23.411], [2.996, 3.336, 17.757], [3.913, 3.608, 19.601], [1.132, 9.701, 17.886], [8.035, 0.71, 20.831], [2.56, 7.718, 20.81], [9.761, 0.724, 19.416], [9.504, 4.192, 19.206], [6.58, 8.055, 19.048], [2.329, 6.001, 24.887], [0.96, 2.501, 23.406], [10.022, 9.5, 24.938], [5.095, 0.752, 23.12], [6.344, 9.542, 21.236], [7.872, 4.292, 20.819], [9.009, 6.016, 21.006], [10.344, 7.751, 23.124], [5.424, 9.647, 19.345], [5.096, 7.75, 23.125], [4.534, 9.731, 17.383], [10.345, 4.252, 23.122], [2.844, 0.195, 18.047], [2.329, 2.501, 24.879], [6.561, 5.978, 21.297], [8.876, 4.249, 24.515], [6.213, 2.5, 23.416], [0.16, 2.582, 19.772], [10.022, 6.0, 24.938], [7.669, 7.654, 20.708], [3.595, 8.991, 19.755], [5.095, 4.249, 23.124], [2.371, 0.748, 22.924], [1.382, 7.385, 19.157], [0.961, 6.002, 23.412], [2.33, 9.504, 24.885], [3.623, 4.248, 24.512], [7.58, 2.503, 24.894], [7.623, 4.246, 22.931], [6.845, 0.77, 19.132], [2.652, 4.463, 20.881], [10.465, 5.947, 19.644], [7.623, 0.756, 22.931], [1.32, 2.741, 21.299], [7.622, 7.75, 22.93], [4.77, 9.5, 24.935], [3.623, 0.749, 24.51], [2.665, 4.915, 16.68], [6.21, 5.999, 23.414], [6.897, 3.997, 19.147], [3.624, 7.749, 24.513], [7.58, 9.504, 24.885], [8.868, 9.371, 20.903], [2.373, 4.252, 22.926], [1.098, 9.237, 21.171], [8.875, 7.75, 24.514], [10.024, 2.499, 24.935], [10.344, 0.75, 23.12], [4.189, 0.979, 19.354], [6.414, 2.485, 21.278], [4.771, 2.498, 24.938], [8.993, 2.505, 21.073], [3.11, 1.495, 16.482], [10.494, 9.25, 19.533], [7.58, 6.002, 24.887], [1.501, 4.439, 19.187], [1.581, 1.954, 18.401], [2.373, 7.75, 22.929], [0.96, 9.501, 23.41], [8.876, 0.75, 24.514], [5.043, 3.0, 17.41], [8.265, 1.132, 14.402], [5.35, 1.298, 16.045], [6.149, 5.79, 17.175], [10.315, 4.88, 13.132], [9.49, 2.337, 16.618], [2.724, 7.113, 16.998], [2.454, 7.464, 14.701], [3.7, 6.119, 20.78], [2.736, 0.302, 13.733], [8.067, 9.122, 16.396], [9.32, 7.608, 19.066], [7.133, 3.784, 10.032]]}, "structure_after_r2SCAN": {"cell_angstrom": [10.5, 10.5, 30.0], "elements": "Si O O O O O O O O O Si O Si O O Si Si Si O O O O Si O O O O O Si O O Si O O O Si Si O O O O O O O O Si O Si O O Si Si Si O Si Si Si Si O O Si O O Si O O O Si O O Si O O O Hf Hf Hf O O Hf Hf O O O O Hf O O O Hf O O Hf O O O Hf O O Hf Hf Hf O Hf O O O O Hf O Hf O O O Hf Hf O O O O Hf O Hf O Hf O O O O Hf O O O O O O O Hf O O O O Hf Hf O O Pb Cs Cs Cs Pb O O Cs Cs O Cs", "tags": "1011111110001011000010010010010011111100010010001011111110001100110001112112111111112222111212121212212112212222211121222121221212221121112112221111111111111", "positions_angstrom": [[6.117, 6.579, 13.509], [1.604, 3.578, 8.472], [9.243, 1.344, 9.588], [3.48, 1.7, 9.459], [7.219, 6.202, 12.19], [7.873, 9.729, 9.64], [7.348, 0.627, 11.883], [7.113, 2.959, 12.979], [5.319, 10.404, 10.477], [5.848, 6.997, 8.834], [1.526, 3.075, 6.938], [8.261, 9.441, 5.207], [8.088, 1.616, 12.986], [1.726, 1.472, 6.873], [9.582, 7.657, 11.758], [0.482, 8.448, 11.363], [8.939, 3.014, 5.854], [4.393, 4.19, 6.88], [9.164, 0.213, 7.33], [5.529, 4.785, 5.822], [4.983, 4.142, 11.838], [5.599, 0.946, 6.036], [9.341, 0.075, 5.713], [0.063, 10.069, 11.359], [7.541, 5.536, 7.392], [2.897, 3.779, 6.275], [5.842, 5.039, 14.052], [0.413, 10.182, 5.451], [8.28, 0.438, 8.651], [1.798, 8.063, 12.247], [4.138, 5.215, 8.113], [7.196, 8.347, 5.84], [1.082, 1.816, 10.468], [6.971, 8.528, 11.543], [2.822, 9.732, 9.948], [10.207, 1.113, 10.917], [2.082, 8.664, 8.978], [2.718, 5.596, 12.691], [1.435, 9.415, 7.691], [3.192, 10.084, 5.803], [8.231, 4.339, 5.15], [9.491, 1.972, 12.09], [5.116, 2.912, 7.576], [6.744, 0.899, 8.366], [8.201, 6.788, 9.736], [7.1, 5.345, 5.832], [7.702, 2.66, 6.877], [7.386, 6.855, 8.335], [3.192, 7.597, 8.466], [7.171, 6.848, 5.152], [2.214, 2.715, 9.777], [4.298, 6.539, 8.995], [5.592, 3.603, 13.308], [6.872, 7.438, 14.559], [4.062, 0.169, 9.51], [8.024, 7.312, 11.333], [6.832, 9.984, 10.906], [1.708, 10.411, 6.434], [7.702, 8.119, 7.369], [9.097, 1.572, 5.062], [3.606, 4.922, 11.511], [2.63, 3.859, 10.794], [4.488, 10.1, 8.032], [6.295, 1.896, 7.174], [0.854, 8.041, 9.816], [4.573, 2.604, 13.957], [5.653, 8.899, 5.857], [4.717, 10.113, 6.423], [10.487, 3.394, 6.364], [4.616, 7.229, 13.022], [2.963, 7.161, 13.24], [3.97, 6.144, 10.498], [4.922, 6.09, 24.877], [1.302, 6.078, 21.232], [5.694, 2.532, 19.381], [6.361, 9.593, 23.35], [3.107, 3.4, 17.724], [4.02, 3.651, 19.551], [1.294, 9.72, 17.771], [8.178, 0.804, 20.784], [2.691, 7.767, 20.76], [9.874, 0.81, 19.328], [9.604, 4.298, 19.083], [6.724, 8.138, 18.976], [2.48, 6.092, 24.826], [1.11, 2.592, 23.345], [10.173, 9.592, 24.877], [5.246, 0.843, 23.059], [6.477, 9.617, 21.168], [7.97, 4.38, 20.756], [9.152, 6.089, 20.945], [10.495, 7.842, 23.062], [5.572, 9.719, 19.329], [5.247, 7.841, 23.064], [4.668, 9.927, 17.32], [10.496, 4.343, 23.061], [2.957, 0.269, 18.137], [2.48, 2.593, 24.818], [6.701, 6.065, 21.2], [9.026, 4.341, 24.454], [6.364, 2.592, 23.355], [0.284, 2.687, 19.706], [10.173, 6.092, 24.877], [7.815, 7.727, 20.66], [3.716, 8.964, 19.55], [5.246, 4.341, 23.063], [2.522, 0.84, 22.863], [1.538, 7.404, 19.044], [1.112, 6.093, 23.351], [2.48, 9.596, 24.824], [3.774, 4.34, 24.451], [7.731, 2.595, 24.833], [7.774, 4.338, 22.87], [6.975, 0.842, 19.063], [2.775, 4.545, 20.83], [10.582, 6.017, 19.58], [7.774, 0.848, 22.87], [1.438, 2.841, 21.228], [7.773, 7.842, 22.869], [4.921, 9.591, 24.874], [3.774, 0.84, 24.448], [2.8, 5.056, 16.734], [6.36, 6.091, 23.353], [6.994, 4.021, 19.07], [3.775, 7.84, 24.452], [7.731, 9.596, 24.824], [9.014, 9.458, 20.834], [2.524, 4.344, 22.864], [1.26, 9.324, 21.026], [9.026, 7.842, 24.453], [10.174, 2.591, 24.874], [10.495, 0.842, 23.059], [4.303, 0.989, 19.47], [6.562, 2.559, 21.214], [4.922, 2.59, 24.877], [9.129, 2.604, 20.986], [3.103, 1.559, 16.473], [10.598, 9.35, 19.456], [7.731, 6.093, 24.826], [1.601, 4.486, 19.137], [1.746, 1.984, 18.444], [2.524, 7.842, 22.868], [1.111, 9.592, 23.349], [9.027, 0.842, 24.453], [5.149, 2.935, 17.351], [8.51, 1.044, 14.371], [5.195, 1.281, 15.809], [6.17, 5.85, 17.19], [11.133, 5.122, 14.868], [8.507, 2.466, 16.985], [2.996, 7.356, 17.208], [2.386, 7.46, 14.673], [3.837, 6.192, 20.642], [1.223, 0.08, 14.708], [8.013, 9.162, 16.391], [9.465, 7.682, 18.981], [7.461, 3.809, 10.212]]}, "run_times": ["melt and quench of 2 cells with the learned potential PET-MAD, 64 runs (157 atoms): 2,016 to 4,639 s each on 4 vCPUs (AMD EPYC, Intel Xeon).", "r²SCAN relaxation, 127 runs (157 atoms): 111 to 1,214 s each on 16 vCPUs (AMD EPYC, Intel Xeon).", "HSE06 single point, 4 runs (157 atoms): 427 to 659 s each on 16 vCPUs (AMD EPYC)."]}